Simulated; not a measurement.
{"formula": "YScIr2", "space_group": "P4/mmm", "property": "Mössbauer parameters", "of": {"nucleus": "193Ir"}, "method": {"name": "r²SCAN", "program": "dft", "known_error": "These runs use's own PAW data, which differ from the ground state's."}, "notes": ["Spin–orbit coupling is left out, which can move the gradients at and beside Ir. In our tests it moved some heavy elements' by next to nothing, and Bi's in Bi₂Se₃ by over half."], "values": {"sites": {"Ir": {"isomer_shift_mm_per_s": 1.23, "quadrupole_splitting_mm_per_s": 1.14, "Vzz_1e21_V_per_m2": 7.38, "asymmetry": 0, "Vzz_axis": "along c"}}}, "structure": {"cell": {"a": 3.262, "c": 6.844}, "sites": [["Y", "1a", 0, 0, 0], ["Sc", "1b", 0, 0, 0.5], ["Ir", "2h", 0.5, 0.5, 0.2703]], "relaxed_in": "r²SCAN", "starting_structure": "a calculated one from the Alexandria database"}, "ground_state": {"method": "r²SCAN", "program": "dft", "energy_above_hull_meV_per_atom": 28, "magnetic_order": "none"}, "notes_on_the_results": {"notes": ["The parameters are for atoms at rest. Velocities are for the γ ray of 73 keV. The splitting has the sign of eQVzz, for the ground level's tabulated quadrupole moment Q of +751 mb (Stone, IAEA, INDC(NDS)-0833, 2021).", "By Löwdin's projections in the DFT code, Ir's d orbitals hold 8.14 electrons, and dxy + dx²−y² − (dxz + dyz)/2 − dz² is −0.05, with z along the axis of Vzz. These counts move charge from anions to cations, so they compare only between sites with like neighbours, and to about 0.03 electron. A positive imbalance makes Vzz more positive, but uneven p orbitals, which aren't counted, often outweigh it.", "The isomer shift is against Ir metal, from the density at the nucleus by a straight line that is fitted to the measured shifts of 7 sites. So few sites make the known error itself unsure, and five of them are complex ions, which we calculated in salts of our own choice."]}, "run_times": {"this_property": ["r²SCAN single point with electric field gradients (4 atoms, 13,750 k-points): 1.8 min on 4 vCPUs (Intel Xeon).", "r²SCAN single point with electric field gradients on a coarser k-mesh as a check (4 atoms, 5,184 k-points): 21 s on 4 vCPUs (Intel Xeon).", "r²SCAN single point (4 atoms, 2,800 k-points): 19 s on 4 vCPUs (AMD EPYC).", "Together these used 9.9 vCPU-minutes."]}}